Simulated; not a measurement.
{"material": "amorphous Hf₀.₆Zr₀.₄O₂ on Ge", "family": "amorphous insulators on silicon, germanium and other cubic channels", "design": {"channel": "Ge", "host": "Hf", "guest": "Zr", "share": 0.4, "nitrogen": 0}, "what": "one cell of amorphous Hf₀.₆Zr₀.₄O₂", "formula": "Hf20Zr13O66", "method": "Quenched from the melt with the learned potential PET-MAD, which also gave the vibrations, and relaxed with its cell in r²SCAN (our DFT code). The gap with vibrations is from one snapshot, so its difference from the gap at rest is noisy. A gap is at Γ. It passes over one filled level for every 20 anions, and up to as many empty ones that are spread over fewer than ten atoms. The optical permittivity is from r²SCAN in VASP.", "check_against_measurements": {"summary": "This method failed its check, against internal photoemission from one group on 12 channels and photoemission from seven groups on silicon. Between channels, a change in the insulator's conduction edge over the channel's valence edge was 0.68 eV off (root mean square), where 0.5 was allowed and predicting no change gives 0.70. A change of insulator was 0.69 eV off for electrons, against 0.64, and 0.87 for holes, against 0.92. Without silica, both were about twice as far off as predicting no change. Against internal photoemission, the conduction edges of insulators other than silica lay 0.5 eV too low on silicon, on average, and 0.5 eV too high on germanium. Barriers for holes were 0.7 eV too high on average, and Al₂O₃'s and HfO₂'s on silicon 0.9 to 2.3 eV too high. Nine of the alloy channels weren't compared, SiGe among them. The channel's gap, which the barrier for electrons subtracts, is unchecked, as are the density, the permittivity and the bonds.", "properties": {}}, "caveats": ["By our own rule, a cell is partly crystallised if its cations' strongest Bragg peak is over half a perfect crystal's. Glassy ones have 0.15 to 0.4 of it, and some lie between.", "The hybrid's gaps of these glasses can miss those of real films by about 2 eV either way. Silica's is 9.9 eV against a measured 8.9 (Afanas'ev and Stesmans, 2000)."], "quench_ps": 14.4, "partly_crystallised": false, "density_g_cm3": 7.442, "optical_permittivity_zz": 4.297, "gap_ev": {"r2scan": 3.902, "hse06": 4.966, "dielectric_dependent_pbe0": 5.569, "dielectric_dependent_pbe0_with_vibrations": 5.525}, "cations": {"Hf": {"anions_around": 6.4, "median_bond_angstrom": 2.098}, "Zr": {"anions_around": 6.385, "median_bond_angstrom": 2.104}}, "largest_force_left_ev_angstrom": 0.021, "structure_from_learned_potential": {"lattice_angstrom": [[10.926, 0.0, 0.0], [0.0, 10.926, 0.0], [0.0, 0.0, 10.926]], "sites_fractional": [["O", 0.3299, 0.7829, 0.1634], ["Hf", 0.1146, 0.1332, 0.2514], ["Hf", 0.6315, 0.548, 0.0041], ["O", 0.2917, 0.1507, 0.3113], ["O", 0.7819, 0.8701, 0.725], ["O", 0.4341, 0.2534, 0.5113], ["O", 0.1403, 0.1821, 0.0698], ["Hf", 0.3717, 0.0691, 0.5746], ["O", 0.5888, 0.8236, 0.8897], ["O", 0.2513, 0.9841, 0.4564], ["Zr", 0.8597, 0.8133, 0.5521], ["O", 0.6515, 0.2478, 0.1509], ["O", 0.8878, 0.2167, 0.9988], ["O", 0.9938, 0.4887, 0.146], ["O", 0.0956, 0.6313, 0.8961], ["Hf", 0.5878, 0.8921, 0.0697], ["O", 0.1811, 0.3965, 0.957], ["O", 0.014, 0.295, 0.7817], ["Hf", 0.8167, 0.3082, 0.845], ["O", 0.5294, 0.7498, 0.6614], ["O", 0.1086, 0.5803, 0.376], ["Hf", 0.5766, 0.3268, 0.6125], ["O", 0.6381, 0.7773, 0.4255], ["O", 0.4962, 0.9727, 0.2078], ["Zr", 0.9483, 0.6218, 0.021], ["O", 0.6819, 0.3685, 0.9492], ["O", 0.0305, 0.8396, 0.5996], ["O", 0.7844, 0.6458, 0.9265], ["Zr", 0.6231, 0.397, 0.2819], ["O", 0.1594, 0.3563, 0.4544], ["Hf", 0.4904, 0.6581, 0.4941], ["Zr", 0.4244, 0.4958, 0.7911], ["O", 0.6026, 0.7031, 0.1123], ["O", 0.1825, 0.3499, 0.224], ["O", 0.4937, 0.5022, 0.6081], ["O", 0.9216, 0.3293, 0.4714], ["O", 0.21, 0.9895, 0.1672], ["Hf", 0.3394, 0.9355, 0.2944], ["O", 0.2764, 0.6745, 0.5825], ["O", 0.8822, 0.791, 0.3724], ["O", 0.5123, 0.0129, 0.6983], ["Zr", 0.4228, 0.8565, 0.8012], ["Hf", 0.263, 0.6551, 0.2896], ["O", 0.7655, 0.9715, 0.5144], ["O", 0.3619, 0.6732, 0.8579], ["Zr", 0.8662, 0.1499, 0.479], ["Hf", 0.995, 0.837, 0.2323], ["O", 0.3897, 0.2238, 0.0229], ["Zr", 0.1898, 0.5171, 0.5433], ["Zr", 0.2753, 0.0609, 0.999], ["O", 0.7537, 0.3879, 0.6888], ["Hf", 0.8338, 0.4775, 0.5448], ["O", 0.5791, 0.5737, 0.348], ["O", 0.6769, 0.1738, 0.5757], ["Zr", 0.0118, 0.4281, 0.3257], ["O", 0.7862, 0.6492, 0.6136], ["O", 0.2846, 0.8795, 0.9331], ["O", 0.4909, 0.3211, 0.7763], ["O", 0.3778, 0.7705, 0.3939], ["O", 0.9335, 0.4481, 0.924], ["Zr", 0.6397, 0.9605, 0.3669], ["Hf", 0.3216, 0.3172, 0.3759], ["O", 0.7105, 0.8789, 0.2163], ["Zr", 0.687, 0.7141, 0.7695], ["O", 0.0822, 0.7511, 0.0917], ["Hf", 0.2467, 0.7143, 0.0039], ["O", 0.0161, 0.5149, 0.6305], ["Hf", 0.1969, 0.8311, 0.5355], ["Hf", 0.0281, 0.3265, 0.0538], ["O", 0.1606, 0.0709, 0.8601], ["Hf", 0.7214, 0.686, 0.2721], ["Hf", 0.8138, 0.1278, 0.1507], ["Hf", 0.3186, 0.3869, 0.0861], ["O", 0.7534, 0.1145, 0.3274], ["O", 0.8698, 0.7161, 0.157], ["O", 0.4553, 0.4728, 0.99], ["O", 0.4676, 0.0182, 0.9557], ["Hf", 0.0872, 0.4691, 0.8049], ["O", 0.9587, 0.2585, 0.2236], ["O", 0.6983, 0.1623, 0.8325], ["Zr", 0.5745, 0.1963, 0.9827], ["O", 0.6778, 0.3865, 0.4581], ["O", 0.8565, 0.539, 0.3712], ["O", 0.7157, 0.5033, 0.1671], ["O", 0.4773, 0.0029, 0.435], ["Hf", 0.0805, 0.1384, 0.7196], ["O", 0.5929, 0.5648, 0.8217], ["O", 0.2232, 0.1659, 0.6219], ["O", 0.6933, 0.0438, 0.039], ["O", 0.442, 0.37, 0.2405], ["O", 0.3397, 0.5236, 0.4077], ["O", 0.959, 0.0091, 0.1805], ["O", 0.0175, 0.0894, 0.4066], ["Zr", 0.6967, 0.0371, 0.696], ["O", 0.2999, 0.9145, 0.6693], ["O", 0.2674, 0.5655, 0.1273], ["O", 0.9051, 0.1052, 0.6606], ["O", 0.2481, 0.4584, 0.7151], ["O", 0.1507, 0.8092, 0.3392]]}, "structure_after_r2scan": {"lattice_angstrom": [[10.618, 0.362, -0.403], [0.362, 11.215, -0.03], [-0.403, -0.03, 10.916]], "sites_fractional": [["O", 0.3268, 0.7595, 0.1706], ["Hf", 0.1361, 0.0869, 0.2788], ["Hf", 0.6252, 0.557, 0.0001], ["O", 0.2637, 0.1851, 0.374], ["O", 0.7896, 0.8549, 0.725], ["O", 0.4442, 0.2559, 0.5217], ["O", 0.1776, 0.1808, 0.1162], ["Hf", 0.3714, 0.0877, 0.5341], ["O", 0.5726, 0.8366, 0.8585], ["O", 0.2708, 0.9736, 0.4131], ["Zr", 0.8647, 0.7949, 0.5594], ["O", 0.6674, 0.2548, 0.1522], ["O", 0.9047, 0.2145, 0.0083], ["O", 0.9793, 0.4717, 0.1576], ["O", 0.0825, 0.6239, 0.9035], ["Hf", 0.6035, 0.9203, 0.0285], ["O", 0.1836, 0.3791, 0.9674], ["O", 0.0113, 0.2942, 0.7753], ["Hf", 0.8268, 0.3129, 0.8558], ["O", 0.524, 0.7447, 0.6402], ["O", 0.078, 0.5877, 0.3759], ["Hf", 0.5927, 0.3046, 0.6353], ["O", 0.5787, 0.8131, 0.3231], ["O", 0.4836, 0.9713, 0.146], ["Zr", 0.9475, 0.6076, 0.0326], ["O", 0.6914, 0.3851, 0.951], ["O", 0.0485, 0.7629, 0.5742], ["O", 0.7813, 0.6389, 0.9214], ["Zr", 0.6365, 0.384, 0.2887], ["O", 0.1577, 0.3935, 0.482], ["Hf", 0.4662, 0.6278, 0.5057], ["Zr", 0.4137, 0.487, 0.7942], ["O", 0.608, 0.7247, 0.0913], ["O", 0.1967, 0.3826, 0.2377], ["O", 0.4842, 0.4819, 0.6193], ["O", 0.9261, 0.3168, 0.4885], ["O", 0.2496, 0.9808, 0.1772], ["Hf", 0.3923, 0.8952, 0.2847], ["O", 0.2836, 0.6873, 0.6061], ["O", 0.8283, 0.7927, 0.3718], ["O", 0.5293, 0.0406, 0.6514], ["Zr", 0.3893, 0.8108, 0.777], ["Hf", 0.2244, 0.6538, 0.2804], ["O", 0.7712, 0.9607, 0.5195], ["O", 0.3297, 0.6615, 0.858], ["Zr", 0.8888, 0.1411, 0.4891], ["Hf", 0.9506, 0.8373, 0.227], ["O", 0.4043, 0.2352, 0.0446], ["Zr", 0.1508, 0.5631, 0.5577], ["Zr", 0.3129, 0.0655, 0.0246], ["O", 0.7499, 0.4026, 0.7014], ["Hf", 0.8196, 0.4664, 0.5479], ["O", 0.5853, 0.5837, 0.3793], ["O", 0.7148, 0.1727, 0.5726], ["Zr", 0.0109, 0.4143, 0.3403], ["O", 0.7704, 0.649, 0.5999], ["O", 0.3079, 0.8741, 0.9359], ["O", 0.4879, 0.3152, 0.7969], ["O", 0.3463, 0.7574, 0.4046], ["O", 0.9392, 0.4421, 0.9331], ["Zr", 0.6709, 0.9672, 0.3524], ["Hf", 0.3179, 0.3479, 0.3974], ["O", 0.7516, 0.934, 0.1796], ["Zr", 0.6841, 0.7117, 0.7622], ["O", 0.0637, 0.7517, 0.0995], ["Hf", 0.2328, 0.7247, 0.0039], ["O", 0.9934, 0.5188, 0.643], ["Hf", 0.2026, 0.8407, 0.511], ["Hf", 0.0471, 0.3123, 0.079], ["O", 0.1805, 0.085, 0.8877], ["Hf", 0.6953, 0.6764, 0.2652], ["Hf", 0.8206, 0.1209, 0.147], ["Hf", 0.3272, 0.3971, 0.1011], ["O", 0.7749, 0.1185, 0.3299], ["O", 0.8526, 0.6963, 0.1635], ["O", 0.4534, 0.4747, 0.994], ["O", 0.4833, 0.0551, 0.9298], ["Hf", 0.082, 0.4608, 0.8157], ["O", 0.9862, 0.2442, 0.248], ["O", 0.6974, 0.1899, 0.7997], ["Zr", 0.5692, 0.2169, 0.9609], ["O", 0.6654, 0.3753, 0.4735], ["O", 0.8378, 0.5093, 0.3694], ["O", 0.6776, 0.5107, 0.175], ["O", 0.4991, 0.0254, 0.3915], ["Hf", 0.1026, 0.1398, 0.7341], ["O", 0.5633, 0.5915, 0.8227], ["O", 0.2327, 0.1636, 0.6262], ["O", 0.7077, 0.0684, 0.0011], ["O", 0.4501, 0.3763, 0.2646], ["O", 0.3194, 0.5397, 0.4128], ["O", 0.9801, 0.0058, 0.1766], ["O", 0.0305, 0.0391, 0.427], ["Zr", 0.7093, 0.0347, 0.6913], ["O", 0.2933, 0.925, 0.6525], ["O", 0.248, 0.5698, 0.1152], ["O", 0.9408, 0.0736, 0.6674], ["O", 0.2349, 0.4722, 0.7188], ["O", 0.1115, 0.8071, 0.3336]]}, "run_times": ["r²SCAN and HSE06 on the channel's crystal in our DFT code (8 atoms): 44 s on 16 vCPUs (Intel Xeon).", "melt, quench and vibrations of the glass with PET-MAD, 6 runs (99 atoms): 1,323 to 3,395 s each on 4 vCPUs (AMD EPYC, Intel Xeon).", "r²SCAN relaxation of the glass in our DFT code, 6 runs (99 atoms): 97 to 280 s each on 16 vCPUs (AMD EPYC, Intel Xeon).", "levels of the glass in our DFT code, once with HSE06 and twice with dielectric-dependent PBE0, 6 runs (99 atoms): 339 to 911 s each on 16 vCPUs (AMD EPYC, Intel Xeon).", "melt and quench of the insulator on the channel with PET-MAD, 10 runs (224 atoms): 1,032 to 2,137 s each on 16 vCPUs (AMD EPYC).", "r²SCAN relaxation of the stack in our DFT code, 10 runs (224 atoms): 216 to 838 s each on 16 vCPUs (AMD EPYC, Intel Xeon)."]}